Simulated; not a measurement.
{"formula": "VFePdPt", "space_group": "I-4m2", "property": "magnetocrystalline anisotropy and orbital moments", "method": {"name": "r²SCAN with spin–orbit coupling, in the projected form, by second variation, summed by tetrahedra", "program": "dft", "known_error": "On 20 ferromagnetic metals in our tests, given their measured structures and orders, it had the measured easy direction for 16 and the anisotropy constant within a factor of two for 10, but another order can reverse its sign. r²SCAN has no unique form for spins that can tilt. On 60 random magnets with small cells, in the DFT code but with smearing, older PAW data and coarser k-meshes, the spin–orbit part in its multicollinear form, which we trust less, differed from the projected form's by a median of 21%, and had the other sign for 6. In the projected form, second variation came within 10% of self-consistent runs for 56 of the 58 of those that had both."}, "notes": ["In the calculated order, spins are opposed in all of the Fe–V pairs at 2.72 Å and in none of the Fe–Fe pairs at 3.81 Å. The real crystal's pattern can be another.", "With so heavy an element, second variation can be a third off a self-consistent result.", "The anisotropy is for 0 K, and includes the dipolar energy. We haven't tested the orbital moments against measurements.", "The remaining notes are on the crystal's structure and ground state.", "r²SCAN puts the magnetic metals Cr, Fe and Co too low in energy beside many of their compounds, so one that has been made can seem unstable, most of all where that element is among its competing phases.", "r²SCAN can give a metal moments that are too large, or that the real one lacks, and can choose the wrong order."], "structure": {"cell": {"a": 3.81, "c": 7.756}, "sites": [["V", "2a", 0, 0, 0], ["Fe", "2c", 0, 0.5, 0.25], ["Pd", "2b", 0, 0, 0.5], ["Pt", "2d", 0, 0.5, 0.75]], "relaxed_in": "r²SCAN", "starting_structure": "a calculated one from the Alexandria database"}, "values": {"anisotropy_constant_MJ_per_m3": -6.31, "anisotropy_energy_meV_per_magnetic_atom": -1.1, "easy_plane_at_right_angles_to": "c", "direction_is_clear_of_the_k_point_error": true, "field_that_turns_it_out_of_the_plane_T": 64, "spin_magnetisation_T": 0.25, "orbital_moments_μB": {"spins along c": {"V": 0.001, "Fe": 0.067, "Pd": 0.01, "Pt": 0.088}, "spins along a": {"V": 0.016, "Fe": 0.065, "Pd": 0.005, "Pt": 0.091}}}, "ground_state": {"method": "r²SCAN", "program": "dft", "energy_above_hull_meV_per_atom": 62, "magnetic_order": "ferrimagnetic"}, "notes_on_the_results": {"notes": ["Spin–orbit coupling is added to the collinear state by second variation. In r²SCAN the spin moments within atomic spheres are V −1.89, Fe 3.11, Pd 0.14, Pt 0.23 μB. The magnetic atoms are taken to be those of V and Fe.", "The spins lie in the plane at right angles to c. Along c they cost 1.11 meV per magnetic atom more, so K = −6.31 MJ/m³, to within about 0.23 from the k-points and how they are summed.", "In meV per magnetic atom, the energy along a less that along c is made of −1.05 from spin–orbit coupling in second variation with smearing, −0.02 from removing the smearing and −0.04 from the dipolar fields between the atoms (without a sample's shape). Half the change in each element's spin–orbit energy is V +0.06, Fe +0.14, Pd +0.09, Pt −1.20. That splits what two elements cause together equally between them, and would add up to the first part if second order were exact.", "Orbital moments are means over a site's atoms, projected on orthogonalised (Löwdin) atomic orbitals, in second variation, and positive where parallel to the atom's spin.", "As a magnet it has no easy axis, and so no magnetic hardness.", "The dipolar part is summed over the spin density of the run without spin–orbit coupling. It leaves out each atom's field on itself, taking an atom to be all the points that lie nearest to it.", "In its projected form, r²SCAN sees the spin density only along the direction that is being tested, so a tilt of the spins away from that direction has no exchange field.", "The finest k-mesh has 23,328 points. The directions' energies are summed on it by tetrahedra, which have no smearing but converge more slowly with the k-mesh. The density, the spin and orbital moments and the elements' shares have a Gaussian smearing of 0.1 eV. The PAW data and the cutoff, of 627 eV, are the defaults of the DFT code."]}, "run_times": {"this_property": ["r²SCAN single point (4 atoms, 864 k-points, spin-polarised): 25 s on 4 vCPUs (Intel Xeon).", "NumPy and SciPy, dipolar sum over the spin density: 2 s on 4 vCPUs (Intel Xeon).", "r²SCAN single point with force-theorem magnetic anisotropy, continued from the converged state, 2 runs (4 atoms, 864 k-points, spin-polarised): 2.6 min (6,912-point k-mesh for the non-self-consistent bands) and 7.9 min (23,328-point k-mesh for the non-self-consistent bands) on 4 vCPUs (Intel Xeon).", "Together these used 44 vCPU-minutes."]}}